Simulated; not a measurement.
{"material": "amorphous SiO₂/largely crystalline HfO₂ with an oxide layer of 75% Al and 25% Y", "family": "dipole layers between amorphous silica and largely crystalline hafnia", "design": {"dopant": "Al", "codopant": "Y", "share": 25}, "added_cations_1e14_per_cm2": {"Al": 5.44, "Y": 1.81}, "method": "Learned potentials made this structure. NEP89 quenched the two films, and PET-MAD relaxed them, and then, with every mass set to 25 u, melted the middle of the stack at 5000 K, held it at 3200 K for 4.5 ps, cooled it to 1400 K in 9 ps and then to 100 K, and relaxed it. r²SCAN at 500 eV (PAW, Γ point, dipole correction) then relaxed it for up to 12 steps, towards 0.12 eV/Å. Atoms tagged 0 stayed where the potentials put them, and those tagged 2 moved as one body. The undoped stacks' and crystalline oxides' values were calculated beforehand in the DFT code, with the same PAW files. A threshold shift is the vacuum step of a blank, which is the same stack with a layer of HfO₂, less this stack's.", "check_against_measurements": "This method missed its check: for six elements, differences between mean shifts were 0.32 V off, where 0.25 was allowed and predicting no change gives 0.44. That supports a large change's direction, and not its size. The other quantities are unchecked. Measured with Al alone, in other stacks: +40 mV for each 10¹⁴/cm² (Suarez-Segovia et al., IEEE Electron Device Letters), and +0.12 V for 0.56 nm of its oxide (Zheng et al., IEEE Transactions on Electron Devices, 2022). Measured with Y alone, in other stacks: −0.14 V for 0.1 nm of its oxide, and −0.22 V for 0.7 nm (Zheng et al., IEEE Transactions on Electron Devices, 2022).", "limits": "There is no silicon channel, gate metal or fixed charge, and the layer was put at the interface by hand. The potentials have no explicit long-range electrostatics. PET-MAD's energies favour large dipoles more than r²SCAN's do, so it probably exaggerates differences between layers. The slab's free faces can set its gap. The melt's height is fixed by an assumed volume for each oxide, which the added thickness mostly repeats.", "note": "This is one small glass. Its step scatters from glass to glass by 0.6 to 1.2 V, depending on the layer, so only the mean of many is a prediction. A state's shares are as the DFT code divides it among the atoms, and another division would give other shares.", "zero_of_the_shifts": "The blank only adds HfO₂ to HfO₂, which should shift nothing, yet its vacuum step lies 0.26 ± 0.05 V from that of the stack with no layer, for an unknown cause. So the zero of these shifts is unsure by about that much, and those from the blank were mostly more negative than the measured ones. This layer's mean shift is negative from the blank and positive from the stack with no layer, so the calculation doesn't show which way it moves a threshold.", "threshold_shift_of_all_cells_V": {"mean": -0.074, "standard_error": 0.081, "cells": 128, "mean_from_the_stack_with_no_layer": 0.19}, "r2SCAN": {"vacuum_step_hafnia_less_silica_eV": -2.28, "slab_gap_eV": 3.383, "highest_filled_state_shares": {"O": 0.95, "Si": 0.05, "Hf": 0.0, "Al": 0.0, "Y": 0.0}, "lowest_empty_state_shares": {"O": 0.4, "Si": 0.0, "Hf": 0.59, "Al": 0.0, "Y": 0.01}, "threshold_shift_V": 0.692, "largest_force_left_eV_per_angstrom": 0.046, "dopants": {"Al": {"effective_coordination_number": 4.36, "oxygen_bond_angstrom": 1.804, "share_of_its_oxygens_on_Si": 0.39, "share_of_its_oxygens_on_Hf": 0.7}, "Y": {"effective_coordination_number": 5.46, "oxygen_bond_angstrom": 2.32, "share_of_its_oxygens_on_Si": 0.08, "share_of_its_oxygens_on_Hf": 0.92}}, "Si_O_Si_bridges": 41, "oxygens_on_one_Si": 14, "O_O_bonds": 0}, "structure_from_the_learned_potentials": {"cell_angstrom": [10.5, 10.5, 29.0], "elements": "O Si O O Si O O O O O O O Si Si O O Si Si O O Si O O O O O O Si Si O Si Si O Si Si Si O Si O O O Si Si O O O O O Si Si O O Si Si O O O O O O Si O O O O Si O O O O Si O O O O Hf O O Hf O O O O O O O Hf O O O O O O Hf O O O O Hf O O O Hf Hf O O Hf Hf O O O O O O O O Hf O Hf O Hf Hf O Hf O Hf O Hf O Hf Hf O Hf O O Hf O Hf Hf O O Hf O Hf Al Al O O Al O O O O O Al O Al Al O O Y O O Y", "tags": "11101010001001110000010010011111101100010101111100010010000101001011001012222211221111222121212211221211112221111112122212222121211121212221121111111111111111111111", "positions_angstrom": [[1.943, 7.874, 10.321], [3.487, 2.066, 14.751], [9.777, 2.178, 11.464], [10.174, 3.996, 5.361], [4.662, 4.671, 14.211], [6.128, 1.006, 5.839], [5.103, 1.942, 9.706], [4.032, 7.667, 8.463], [0.287, 7.834, 7.677], [8.171, 8.088, 8.027], [2.945, 3.145, 10.385], [9.475, 1.37, 5.753], [5.433, 10.312, 6.734], [4.208, 3.361, 9.43], [9.599, 8.673, 10.037], [8.545, 10.33, 11.962], [9.619, 8.668, 8.427], [2.504, 10.096, 6.995], [2.319, 4.42, 5.74], [2.261, 8.677, 6.193], [0.765, 8.012, 6.133], [7.173, 6.868, 10.178], [1.303, 0.606, 6.622], [10.314, 9.224, 5.522], [6.27, 7.916, 15.426], [5.412, 8.695, 6.416], [7.575, 3.194, 5.663], [1.436, 7.936, 11.909], [4.224, 8.222, 11.96], [5.185, 4.528, 10.094], [4.903, 7.813, 14.64], [8.362, 1.39, 11.505], [10.433, 4.171, 9.867], [4.936, 7.294, 7.158], [5.155, 5.308, 11.48], [10.262, 3.742, 11.407], [6.409, 2.52, 7.966], [6.594, 1.3, 9.027], [6.242, 6.45, 7.606], [8.98, 4.692, 11.888], [8.523, 5.543, 8.585], [9.37, 8.996, 11.608], [10.264, 0.127, 6.406], [7.85, 1.2, 9.953], [8.704, 7.663, 12.36], [5.255, 8.466, 13.17], [6.561, 5.388, 12.298], [7.774, 2.001, 17.457], [9.132, 2.937, 6.07], [0.816, 5.0, 5.994], [6.099, 10.469, 8.216], [4.185, 9.166, 10.64], [6.217, 2.586, 6.34], [9.75, 4.507, 8.459], [0.702, 6.7, 12.612], [9.269, 3.171, 7.674], [0.504, 5.069, 7.592], [4.152, 6.164, 6.282], [0.719, 6.55, 5.429], [2.793, 8.298, 12.712], [3.755, 4.588, 6.513], [4.444, 6.726, 11.367], [2.544, 9.824, 8.587], [3.454, 4.271, 8.076], [0.379, 9.174, 12.166], [7.463, 6.754, 8.598], [4.832, 1.396, 15.351], [1.094, 3.809, 12.311], [3.888, 0.28, 6.593], [4.923, 3.544, 6.014], [3.16, 8.608, 9.476], [9.679, 10.195, 7.869], [2.188, 9.879, 17.539], [2.75, 2.514, 21.619], [0.024, 2.505, 21.813], [4.154, 7.755, 22.109], [2.782, 0.756, 23.57], [8.034, 0.757, 23.57], [0.477, 3.208, 18.921], [6.783, 0.452, 19.617], [0.018, 6.002, 21.818], [8.028, 4.256, 23.584], [8.375, 6.368, 18.284], [0.941, 5.161, 19.265], [4.455, 6.223, 14.492], [5.588, 9.665, 17.483], [9.401, 4.252, 22.109], [2.778, 4.254, 23.579], [0.344, 0.75, 23.628], [0.209, 8.225, 17.634], [2.742, 5.999, 21.622], [9.246, 3.659, 19.812], [7.992, 6.0, 21.623], [6.791, 6.039, 19.498], [8.001, 2.516, 21.623], [0.025, 9.5, 21.81], [6.052, 4.017, 14.58], [10.161, 0.644, 16.659], [1.492, 2.504, 23.201], [8.031, 7.753, 23.574], [2.16, 1.698, 15.598], [5.59, 7.76, 23.639], [5.238, 9.5, 19.451], [7.159, 7.894, 17.139], [2.392, 3.484, 17.98], [9.406, 0.55, 19.957], [4.154, 4.256, 22.108], [6.743, 2.508, 23.206], [5.271, 9.504, 21.817], [1.542, 1.581, 19.411], [2.677, 6.334, 17.434], [3.865, 4.373, 20.011], [9.417, 8.177, 20.058], [6.608, 4.075, 19.592], [0.779, 9.326, 15.395], [0.34, 7.753, 23.634], [5.967, 1.07, 16.934], [5.594, 0.756, 23.631], [9.406, 7.751, 22.106], [5.587, 4.256, 23.637], [2.053, 8.034, 16.414], [4.16, 0.758, 22.105], [2.779, 7.753, 23.576], [6.738, 6.005, 23.209], [5.275, 2.509, 21.816], [7.611, 2.412, 19.54], [5.268, 6.008, 21.822], [10.281, 6.837, 18.936], [2.749, 9.503, 21.62], [2.89, 6.172, 19.431], [9.897, 6.955, 14.225], [1.544, 7.639, 19.738], [1.491, 9.5, 23.201], [3.247, 1.981, 13.182], [8.001, 9.503, 21.621], [3.447, 2.48, 19.351], [0.337, 4.252, 23.635], [9.411, 0.752, 22.103], [6.741, 9.505, 23.203], [4.019, 0.557, 20.014], [4.21, 7.734, 19.964], [1.487, 6.0, 23.205], [3.667, 8.485, 15.41], [7.801, 3.792, 13.65], [7.976, 6.203, 11.573], [9.727, 9.315, 16.553], [8.663, 2.538, 14.854], [8.354, 9.462, 17.766], [1.373, 0.306, 16.235], [4.182, 4.436, 12.595], [7.36, 2.272, 12.372], [0.949, 6.488, 15.475], [10.374, 3.376, 17.039], [3.515, 3.788, 15.029], [2.716, 3.213, 12.07], [6.875, 8.289, 19.543], [8.208, 9.648, 19.653], [9.234, 2.155, 16.407], [8.852, 8.07, 15.642], [8.85, 5.398, 14.384], [1.19, 9.858, 19.613], [4.994, 2.147, 18.119], [5.818, 6.537, 17.93], [1.742, 4.549, 16.238]]}, "structure_after_r2SCAN": {"cell_angstrom": [10.5, 10.5, 29.0], "elements": "O Si O O Si O O O O O O O Si Si O O Si Si O O Si O O O O O O Si Si O Si Si O Si Si Si O Si O O O Si Si O O O O O Si Si O O Si Si O O O O O O Si O O O O Si O O O O Si O O O O Hf O O Hf O O O O O O O Hf O O O O O O Hf O O O O Hf O O O Hf Hf O O Hf Hf O O O O O O O O Hf O Hf O Hf Hf O Hf O Hf O Hf O Hf Hf O Hf O O Hf O Hf Hf O O Hf O Hf Al Al O O Al O O O O O Al O Al Al O O Y O O Y", "tags": "11101010001001110000010010011111101100010101111100010010000101001011001012222211221111222121212211221211112221111112122212222121211121212221121111111111111111111111", "positions_angstrom": [[1.956, 7.895, 10.33], [3.496, 2.107, 14.722], [9.779, 2.206, 11.482], [10.174, 3.996, 5.361], [4.678, 4.7, 14.181], [6.128, 1.006, 5.839], [5.108, 1.947, 9.709], [4.032, 7.667, 8.463], [0.287, 7.834, 7.677], [8.171, 8.088, 8.027], [2.954, 3.164, 10.377], [9.475, 1.37, 5.753], [5.433, 10.312, 6.734], [4.215, 3.369, 9.421], [9.611, 8.671, 10.038], [8.555, 10.362, 11.965], [9.619, 8.668, 8.427], [2.504, 10.096, 6.995], [2.319, 4.42, 5.74], [2.261, 8.677, 6.193], [0.765, 8.012, 6.133], [7.168, 6.875, 10.178], [1.303, 0.606, 6.622], [10.314, 9.224, 5.522], [6.26, 7.884, 15.458], [5.412, 8.695, 6.416], [7.575, 3.194, 5.663], [1.454, 7.987, 11.912], [4.244, 8.231, 11.952], [5.201, 4.541, 10.075], [4.914, 7.822, 14.634], [8.362, 1.418, 11.505], [10.427, 4.176, 9.868], [4.936, 7.294, 7.158], [5.168, 5.32, 11.459], [10.269, 3.766, 11.408], [6.409, 2.52, 7.966], [6.594, 1.3, 9.027], [6.242, 6.45, 7.606], [8.99, 4.724, 11.889], [8.523, 5.543, 8.585], [9.381, 9.03, 11.597], [10.264, 0.127, 6.406], [7.851, 1.225, 9.956], [8.713, 7.699, 12.356], [5.285, 8.454, 13.162], [6.568, 5.412, 12.291], [7.824, 2.146, 17.443], [9.132, 2.937, 6.07], [0.816, 5.0, 5.994], [6.099, 10.469, 8.216], [4.216, 9.166, 10.627], [6.217, 2.586, 6.34], [9.75, 4.507, 8.459], [0.714, 6.765, 12.633], [9.269, 3.171, 7.674], [0.504, 5.069, 7.592], [4.152, 6.164, 6.282], [0.719, 6.55, 5.429], [2.814, 8.354, 12.704], [3.755, 4.588, 6.513], [4.432, 6.728, 11.369], [2.544, 9.824, 8.587], [3.454, 4.271, 8.076], [0.391, 9.222, 12.154], [7.463, 6.754, 8.598], [4.859, 1.46, 15.309], [1.101, 3.845, 12.307], [3.888, 0.28, 6.593], [4.923, 3.544, 6.014], [3.172, 8.616, 9.473], [9.679, 10.195, 7.869], [2.196, 9.955, 17.513], [2.789, 2.699, 21.599], [0.063, 2.691, 21.794], [4.193, 7.94, 22.089], [2.821, 0.942, 23.55], [8.073, 0.943, 23.551], [0.541, 3.342, 18.906], [6.832, 0.604, 19.604], [0.057, 6.187, 21.798], [8.067, 4.442, 23.565], [8.387, 6.512, 18.342], [1.002, 5.297, 19.241], [4.426, 6.245, 14.48], [5.64, 9.808, 17.458], [9.44, 4.438, 22.09], [2.817, 4.439, 23.56], [0.382, 0.936, 23.609], [0.216, 8.287, 17.6], [2.781, 6.185, 21.602], [9.309, 3.818, 19.784], [8.03, 6.185, 21.604], [6.794, 6.163, 19.533], [8.04, 2.701, 21.604], [0.064, 9.686, 21.79], [6.074, 4.068, 14.576], [10.182, 0.732, 16.66], [1.531, 2.69, 23.182], [8.07, 7.938, 23.555], [2.189, 1.758, 15.598], [5.629, 7.945, 23.619], [5.276, 9.673, 19.427], [7.166, 7.999, 17.161], [2.455, 3.628, 17.966], [9.427, 0.738, 19.938], [4.193, 4.442, 22.089], [6.782, 2.693, 23.186], [5.31, 9.69, 21.798], [1.615, 1.718, 19.396], [2.708, 6.457, 17.412], [3.923, 4.552, 19.993], [9.471, 8.37, 20.039], [6.651, 4.197, 19.6], [0.771, 9.412, 15.372], [0.379, 7.939, 23.614], [6.028, 1.199, 16.872], [5.633, 0.942, 23.612], [9.445, 7.936, 22.086], [5.626, 4.442, 23.618], [2.058, 8.115, 16.368], [4.199, 0.944, 22.086], [2.818, 7.938, 23.557], [6.777, 6.191, 23.19], [5.314, 2.694, 21.796], [7.677, 2.549, 19.512], [5.306, 6.193, 21.803], [10.308, 6.965, 18.956], [2.788, 9.689, 21.601], [2.942, 6.339, 19.398], [9.883, 7.032, 14.227], [1.572, 7.782, 19.728], [1.53, 9.686, 23.182], [3.236, 1.999, 13.163], [8.04, 9.689, 21.602], [3.524, 2.648, 19.317], [0.376, 4.437, 23.616], [9.45, 0.938, 22.084], [6.78, 9.69, 23.184], [4.088, 0.742, 20.005], [4.238, 7.917, 19.953], [1.526, 6.186, 23.186], [3.686, 8.542, 15.377], [7.818, 3.84, 13.635], [7.985, 6.235, 11.572], [9.733, 9.401, 16.54], [8.699, 2.603, 14.841], [8.378, 9.588, 17.754], [1.379, 0.382, 16.214], [4.206, 4.441, 12.575], [7.364, 2.306, 12.376], [0.95, 6.562, 15.463], [10.438, 3.468, 17.022], [3.529, 3.821, 14.994], [2.716, 3.232, 12.051], [6.899, 8.446, 19.542], [8.238, 9.802, 19.63], [9.285, 2.258, 16.399], [8.845, 8.156, 15.646], [8.841, 5.475, 14.37], [1.203, 9.993, 19.573], [5.035, 2.261, 18.053], [5.811, 6.651, 17.978], [1.798, 4.664, 16.211]]}, "run_times": ["melt and quench of 2 cells with the learned potential PET-MAD, 64 runs (164 atoms): 2,008 to 5,995 s each on 4 vCPUs (AMD EPYC, Intel Xeon).", "r²SCAN relaxation, 128 runs (164 atoms): 88 to 833 s each on 16 vCPUs (AMD EPYC, Intel Xeon).", "HSE06 single point, 4 runs (164 atoms): 411 to 614 s each on 16 vCPUs (AMD EPYC)."]}